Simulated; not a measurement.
{"formula": "Cs2LiLuCl6", "space_group": "Fm-3m", "property": "effective masses", "method": {"name": "r²SCAN+rVV10 without spin–orbit coupling or phonons, as the bare bands' conductivity masses, averaged over each edge's carriers at 300 K", "program": "The DFT code and BoltzTraP2 26.3.1", "known_error": "In our tests against HSE06 with spin–orbit coupling, r²SCAN's mean masses were 8% off for the electrons of 12 semiconductors and 13% off for the holes of nine, which were mostly too light."}, "notes": ["The distance to the next band is the least at one k-point, among the states within 0.1 eV of the edge.", "Spin–orbit coupling splits a degenerate valence top, and in our tests on nine cubic crystals made the holes' density-of-states mass 1.8 times lighter.", "The remaining notes are on the crystal's structure and ground state.", "The gap of a halide in r²SCAN+rVV10 is typically 25 to 35% too narrow, by our tests."], "values": {"electron_mass_mₑ": 1.3, "electron_density_of_states_mass_mₑ": 3.0, "effective_density_of_conduction_states_at_300_K_per_cm3": 1.3e+20, "conduction_bottom_at": "Γ", "distance_to_the_next_conduction_band_eV": 0.0, "hole_mass_mₑ": 2.1, "hole_density_of_states_mass_mₑ": 8.1, "effective_density_of_valence_states_at_300_K_per_cm3": 5.7e+20, "valence_top_at": "Γ", "distance_to_the_next_valence_band_eV": 0.0}, "structure": {"cell": {"a": 10.306}, "sites": [["Cs", "8c", 0.25, 0.25, 0.25], ["Li", "4a", 0, 0, 0], ["Lu", "4b", 0.5, 0.5, 0.5], ["Cl", "24e", 0.2502, 0, 0]], "relaxed_in": "r²SCAN+rVV10", "starting_structure": "a calculated one from the Materials Project"}, "ground_state": {"method": "r²SCAN+rVV10", "program": "dft", "energy_above_hull_meV_per_atom": 0, "magnetic_order": "none"}, "notes_on_the_results": {"notes": ["Three bands meet at the conduction bottom.", "Three bands meet at the valence top."]}, "run_times": {"this_property": ["r²SCAN+rVV10 single point with band energies, 2 runs (10 atoms, 4×4×4 k-mesh): 8 s (bands at 16 k-points) and 9 s (bands at 25 k-points) on 4 vCPUs (AMD EPYC).", "r²SCAN+rVV10 single point with band energies, 4 runs (10 atoms, 4×4×4 k-mesh): from 8 s (bands at 80 k-points) to 15 s (bands at 320 k-points) on 16 vCPUs (AMD EPYC), summing to 46 s.", "BoltzTraP2, band interpolation and Boltzmann transport (10 atoms, 9 bands, 259 irreducible k-points): 9 s on 4 vCPUs (Intel Xeon).", "Together these used 14 vCPU-minutes."]}}